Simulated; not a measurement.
{"material": "amorphous Al₅₁Hf₄₉ oxynitride with 24% N", "family": "amorphous high-κ oxides", "design": {"base": "Al", "second": "Hf", "second_percent": 49, "third": null, "third_percent": 0, "fourth": null, "fourth_percent": 0, "nitrogen": 24}, "nominal_atomic_percent": {"Al": 19.94, "Hf": 19.16, "N": 14.62, "O": 46.29}, "method": "The learned potential PET-MAD-S 1.6 cooled 6 melts of about 100 atoms (starting temperature 4100 to 4500 K) at 91 to 99 K/ps, with its pressure corrected to DFT's, to 45% of their starting temperature, and then to 300 K in a few ps. r²SCAN+rVV10 then relaxed each glass's atoms and volume at 0 K. Springs kept the hot anions from pairing. So fast a quench leaves more disorder than a real glass has, and the composition may really crystallise or unmix. VASP then calculated the cells in r²SCAN+rVV10 at one k-point, without spin. A cell counts as relaxed if no force is over 0.15 eV/Å. A learned potential proposes how the ions follow a strain or a field, and directions in which it slides are pinned. That can leave one cell's modulus a fifth too high. The moduli are Voigt's averages, an upper bound. Neighbours are counted within 1.32 times the cation's usual distance to its three nearest anions, and their means are over the cations. The mean bond length averages each kind of bond's median. The formation energy is from the elements' crystals and molecules, whose runs had their own cutoff and k-meshes, with no correction. The electrons' responses are plain r²SCAN's. The spectrum is of independent electrons on a finer mesh, with the empty bands raised by HSE06's shift. Tauc's line is fitted where α is 30,000 to 200,000 per cm, and no gap is given where it ends well below the cells' lowest transitions. The index is at 633 nm, from ε∞ in a finite field, with that spectrum's dispersion.", "check_against_measurements": {"summary": "Against measurements on dense films and bulk glasses of oxides and oxynitrides, this method's mean error, and its root-mean-square error in a change, were: density 1% low and 5% (45 cases); Young's modulus 18% low and 21% (29 cases); index 1% high and 3% (34 cases); dielectric constant κ 3% low and 37% (76 cases); Tauc gap 13% low and 23% (31 cases, and 1 with no value). Over amorphous materials of all sorts, they were 1% high and 2% for 50 bond lengths, and 1% high and 13% for 53 coordination numbers. No formation energy or thermal conductivity was compared.", "properties": {"density": {"bar": "met", "least_change_taken_as_resolved": "12%"}, "Young's modulus": {"bar": "missed, with an error in a change of 21% (23% among films), against a bar of 11% and 64% for predicting no change", "least_change_taken_as_resolved": "26%"}, "refractive index": {"bar": "missed, with an error in a change of 4.1% among films, against a bar of 3.5% and 19% for predicting no change", "least_change_taken_as_resolved": "7%"}, "dielectric constant κ": {"bar": "missed, with an error in a change of 37% (45% among films), against a bar of 15% and 90% for predicting no change", "least_change_taken_as_resolved": "57%"}, "Tauc gap": {"bar": "missed, with an error in a change of 23%, against a bar of 9% and 39% for predicting no change", "least_change_taken_as_resolved": "26%"}, "mean bond length": {"bar": "missed, with an error in a change of 2.7% among films, against a bar of 2% and 22% for predicting no change", "least_change_taken_as_resolved": "4%"}, "mean coordination number": {"bar": "missed, with an error in a change of 13% (15% among films), against a bar of 10% and 69% for predicting no change", "least_change_taken_as_resolved": "17%"}}}, "density_g_per_cm3": {"mean": 6.892, "standard_error": 0.078, "cells": 6}, "youngs_modulus_gpa": {"mean": 161.062, "standard_error": 7.415, "cells": 6}, "refractive_index": {"mean": 2.069, "standard_error": 0.011, "cells": 4}, "static_dielectric_constant": {"mean": 15.222, "standard_error": 0.537, "cells": 4}, "tauc_gap_ev": {"mean": 4.12, "standard_error": 0.08, "cells": 4}, "mean_coordination": {"mean": 5.26, "standard_error": 0.037, "cells": 6}, "mean_bond_length_angstrom": {"mean": 2.0, "standard_error": 0.005, "cells": 6}, "formation_energy_ev_per_atom": {"mean": -2.954, "standard_error": 0.006, "cells": 6}, "reuss_lower_bound_on_youngs_modulus_gpa": 149.549, "neighbours": {"Al": {"N": {"number": 1.183, "median_distance_angstrom": 1.885}, "O": {"number": 3.283, "median_distance_angstrom": 1.819}}, "Hf": {"N": {"number": 1.757, "median_distance_angstrom": 2.146}, "O": {"number": 4.33, "median_distance_angstrom": 2.117}}, "N": {"Al": {"number": 1.614, "median_distance_angstrom": 1.885}, "Hf": {"number": 2.295, "median_distance_angstrom": 2.146}}, "O": {"Al": {"number": 1.417, "median_distance_angstrom": 1.819}, "Hf": {"number": 1.791, "median_distance_angstrom": 2.117}}}, "spectrum": {"note": "Near and below the gap it includes the defect states that so fast a quench leaves.", "photon_energy_ev": [3.1, 3.6, 4.1, 4.6, 5.1, 5.6, 6.1, 6.6, 7.1], "epsilon_2": [0.0, 0.001, 0.026, 0.214, 0.991, 1.654, 2.317, 3.046, 3.651]}, "notes_on_the_results": {"remarks": ["HSE06's highest filled and lowest empty levels at Γ, which may be a defect's, lie 4.03, 4.22, 3.61, 4.13 eV apart in the cells. It puts the six levels on each side of the gap 0.90 eV further apart, on average, than r²SCAN does.", "Tauc's line is fitted to the cells' mean r²SCAN spectrum of independent electrons, raised by that much, where α is 30,000 to 200,000 cm⁻¹. α first reaches 10,000 cm⁻¹ at 4.35 eV and 100,000 cm⁻¹ at 5.10 eV.", "The cells' own indices are 2.088, 2.077, 2.037, 2.072, and those cells' mean density is 6.933 g/cm³."]}, "run_times": ["melt and quench on the learned potential PET-MAD-S 1.6 (with VASP's single points, to correct its pressure), 6 runs (97 to 102 atoms): 7,123 to 8,279 s each on 4 vCPUs (AMD EPYC).", "r²SCAN+rVV10 relaxation in VASP, 6 runs (97 to 102 atoms): 293 to 574 s each on 16 vCPUs (AMD EPYC, Intel Xeon).", "r²SCAN response to a field in VASP, 4 runs (100 to 102 atoms): 719 to 1,731 s each on 16 vCPUs (AMD EPYC, Intel Xeon).", "r²SCAN+rVV10 force constants in VASP, 4 runs (100 to 102 atoms): 526 to 689 s each on 16 vCPUs (AMD EPYC).", "r²SCAN+rVV10 elastic constants in VASP, 6 runs (97 to 102 atoms): 743 to 1,430 s each on 16 vCPUs (AMD EPYC, Intel Xeon).", "HSE06 levels in VASP, 4 runs (100 to 102 atoms): 142 to 282 s each on 16 vCPUs (AMD EPYC, Intel Xeon).", "r²SCAN optical spectrum in VASP, 4 runs (100 to 102 atoms): 643 to 1,006 s each on 16 vCPUs (AMD EPYC, Intel Xeon)."]}